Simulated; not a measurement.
{"formula": "KYCdBr6", "space_group": "P-31c", "property": "refractive index and optical absorption", "method": {"name": "r²SCAN+rVV10 by independent particles, moved to HSE06's gap, without excitons, local fields, phonons or spin–orbit coupling", "program": "dft", "known_error": "In our tests on 54 crystals with direct gaps over 1.2 eV, it missed the refractive index measured below the gap by 3% on average, while Abbe numbers were about a quarter too high, and absorption near the edge was often only half the measured."}, "notes": ["The onsets rest on HSE06's gap, which is too narrow in such halides, and leave out excitons, which lower a real edge and so take back part of that error. In our tests on five, that gap lay from 1.5 eV under the measured edge of absorption to 0.3 above it.", "The remaining notes are on the crystal's structure and ground state.", "The gap of a halide in r²SCAN+rVV10 is typically 25 to 35% too narrow, by our tests."], "caution": "Some of these results are doubtful; see the notes after them.", "structure": {"cell": {"a": 7.175, "c": 13.821}, "sites": [["K", "2b", 0, 0, 0], ["Y", "2c", "1/3", "2/3", 0.25], ["Cd", "2d", "2/3", "1/3", 0.25], ["Br", "12i", -0.0021, 0.3681, 0.1333]], "relaxed_in": "r²SCAN+rVV10", "starting_structure": "a calculated one from the Alexandria database"}, "values": {"refractive_index_at_long_wavelengths": 1.81, "electronic_permittivity": 3.27, "refractive_index_at_589_nm": 1.85, "refractive_index_at_589_nm_by_polarisation": {"across c": 1.86, "along c": 1.83}, "birefringence_at_long_wavelengths": 0.021, "birefringence_at_589_nm": 0.025, "abbe_number": 27, "onset_of_direct_absorption_at_1_per_μm_eV": 4.75, "onset_above_band_gap_eV": 0.04, "onset_of_direct_absorption_at_10_per_μm_eV": 5.08, "direct_absorption_at_589_nm_per_μm": 0, "efficiency_of_an_ideal_solar_cell_0.5_μm_thick_by_direct_absorption_percent": 0.0}, "ground_state": {"method": "r²SCAN+rVV10", "program": "dft", "energy_above_hull_meV_per_atom": 26, "magnetic_order": "none"}, "notes_on_the_results": {"notes": ["Every transition is moved up by 0.69 eV, which makes the least direct gap 4.71 eV, as in HSE06. That is also its band gap.", "The transition across r²SCAN+rVV10's least direct gap, at Γ, is weak: its Kane energy 2|p|²/m is 0.78 eV, as a mean over polarisations (1.2 across c and 0.00 along c). That is summed over the 2 transitions within about 0.03 eV of the lowest. The first transition at that point whose mean Kane energy is 1 eV or more lies 0.11 eV higher.", "Some polarisation reaches 1 per μm at 4.74 eV, and at 4.86 eV all of them do, a spread of 0.12 eV. By axis, it is first reached at 4.74 eV across c and 4.86 eV along c.", "Up to 12 eV, the mean ε₂, smoothed by 0.1 eV, has peaks of 2.8 at 6.3 eV, 3.0 at 7.0 eV and 6.4 at 8.3 eV.", "Spin–orbit coupling, which is left out, narrows the least direct gap by 0.14 eV, and may move the onsets by as much."]}, "run_times": {"this_property": ["HSE06 single point with band energies (18 atoms, 12 k-points, bands at 4 k-points): 50 s on 16 vCPUs (Intel Xeon).", "r²SCAN+rVV10 single point with independent-particle optics (18 atoms, 32 k-points, 198 bands, k·p interpolation between the k-points): 2.7 min on 4 vCPUs (Intel Xeon).", "r²SCAN+rVV10 single point with independent-particle optics (18 atoms, 32 k-points, 1 k-point for the optics, 60 empty bands): 62 s on 4 vCPUs (Intel Xeon).", "Together these used 28 vCPU-minutes."]}}